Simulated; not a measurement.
{"formula": "Fe(CO3)2", "space_group": "P-3", "property": "band gap", "method": {"name": "HSE06, without phonons or spin–orbit coupling", "program": "dft", "known_error": "In our tests HSE06 left no gap in two magnets that are measured to have one of about 1 eV or more."}, "notes": ["The calculation keeps the crystal's symmetry, so it could miss a gap that needs orbitals or charges to order, or atoms to pair.", "The remaining notes are on the crystal's structure and ground state.", "r²SCAN+U+rVV10 can choose the wrong magnetic order, or give one to a crystal that really has none."], "caution": "The crystal's structure or ground state is in some doubt; see the notes after the results.", "values": {"band_gap_eV": 0.0, "sizes_of_the_largest_moments_within_atomic_spheres_μB": {"Fe": 3.96}}, "structure": {"cell": {"a": 4.655, "c": 4.909}, "sites": [["Fe", "1a", 0, 0, 0], ["C", "2d", "1/3", "2/3", 0.2308], ["O", "6g", 0.0727, 0.381, 0.2312]], "relaxed_in": "r²SCAN+U+rVV10 (U = 2.5 eV on Fe)", "starting_structure": "a calculated one from the Materials Project"}, "ground_state": {"method": "r²SCAN+U+rVV10", "program": "dft", "energy_above_hull_meV_per_atom": 100, "band_gap_eV": 0.0, "magnetic_order": "antiferromagnetic", "kind_of_order_is_decided_in_this_method": false}, "notes_on_the_results": {"notes": ["The remaining notes are on the crystal's structure and ground state.", "The crystal's relaxation moved far from the starting structure.", "The crystal's relaxation began in space group P-1 with 36 atoms in the primitive cell, and ended within 0.03 Å of the higher symmetry of space group P-3.", "The magnetic order is undecided, since the lowest states are too close to rank with confidence.", "The ground state's Fermi level lies about 0.4 eV below a gap of about 1.6 eV, with 2 holes between them for every 18 atoms.", "The crystal comes out as a metal with its U, which suits insulators: a U favours moments, and an order of charges or orbitals that would open a gap can be missed."]}, "run_times": {"this_property": ["HSE06 single point with band energies, 2 runs (18 atoms, 96 k-points, bands at 2 k-points, spin-polarised): 2.1 to 2.4 min each on 16 vCPUs (AMD EPYC).", "PBEsol+U single point, 2 runs (18 atoms, 24 k-points, spin-polarised): 14 to 15 s each on 4 vCPUs (AMD EPYC).", "PBEsol+U search for the lowest filling of the orbitals (18 atoms, 24 k-points, spin-polarised, light settings): 20 s on 4 vCPUs (AMD EPYC).", "Together these used 75 vCPU-minutes."]}}